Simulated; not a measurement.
{"formula": "IrAs2", "space_group": "P2_1/c", "property": "the band gap in LAK, TASK, mTASK or HLE17, semilocal stand-ins for a hybrid", "method": {"name": "a meta-GGA made for gaps, starting from the crystal as relaxed in r²SCAN", "program": "VASP 6.6.1", "settings": {"functional": "LAK"}, "run_in": "LAK", "in_general": "Each meta-GGA is self-consistent on the ground state's structure and magnetic order, without spin–orbit coupling. Against measured gaps, our mean signed errors for s–p semiconductors and for insulators over 4.5 eV were: TASK +0.1 and −0.5 eV, mTASK +0.4 and +0.5, LAK −0.2 and −2.4, HLE17 −0.3 and −1.7, and r²SCAN −0.6 and −2.5. All were low for oxides with empty d shells, and TASK averaged −0.7 in oxides and fluorides. VASP gives the levels, and our own scripts find the band edges. Any check in GPAW calls Libxc through a wrapper of our own for LAK and HLE17, and makes some of its PAW files afresh."}, "structure": {"cell": {"a": 6.09, "b": 6.097, "c": 6.189, "beta": 112.89}, "sites": [["Ir", "4e", 0.2275, 0.0004, 0.2085], ["As", "4e", 0.1616, 0.1291, 0.8161], ["As", "4e", 0.3456, 0.6256, 0.1265]], "relaxed_in": "r²SCAN", "starting_structure": "a measured one from the Crystallography Open Database"}, "values": {"band_gap_in_LAK_in_eV": 1.01, "excess_of_the_least_direct_gap_over_the_band_gap_in_LAK_in_eV": 0.33}, "notes_on_the_results": {"notes": ["Band gap in LAK, by VASP, on the structure that r²SCAN gave: 1.01 eV, indirect, from the zone-boundary point k = (0.5, 0, 0) to Γ. The least direct gap is 1.34 eV, at a point near k = (0.44, 0.49, −0.53). Here k is in the reciprocal axes of the conventional cell.", "Band gap in r²SCAN itself, by our DFT code in the ground state: 0.91 eV, indirect, from the zone-boundary point k = (0.5, 0, 0) to Γ."]}, "run_times": {"this_calculation": ["VASP, LAK ground state and band-edge search (12 atoms, 96 k-points): 8.2 min on 16 vCPUs (AMD EPYC)."]}}